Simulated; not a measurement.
{"formula": "Ta2Ge", "space_group": "I4/mcm", "property": "surface energy and work function", "of": {"face": "(1 1 0)", "terminations": ["2 Ta, with Ta at 1.41 Å beneath it as cut", "Ta, with 2 Ge at 0.79 Å beneath it as cut"]}, "method": {"name": "r²SCAN on a slab", "program": "dft", "known_error": "In our r²SCAN tests, work functions were 0.2 eV too low on average and up to 0.7 (37 faces of 16 crystals), and five elements' mean surface energies within 21% of measurement; compounds' are untested."}, "notes": ["The surface stress is rough: in our test on one face of a metal, it went from 0.8 to 1.9 N/m with the mesh and the thickness.", "The cut breaks 39.3 Ta–Ta (2.81 to 3.29 Å) and 17.5 Ta–Ge (2.67 Å) bonds per nm², for the two new faces together.", "The slab's two sides differ, so its energy and stress are their means, and any pair of numbers is in the order of the terminations.", "The slab is bare and stoichiometric. A learned potential (PET-OMat) chose its cut and starting positions, from which r²SCAN relaxed it, with its middle held. A reconstruction may have been missed, and no other thickness was tried.", "The values leave out spin–orbit coupling."], "structure": {"cell": {"a": 6.194, "c": 5.234}, "sites": [["Ta", "8h", 0.1604, 0.6604, 0], ["Ge", "4a", 0, 0, 0.25]], "relaxed_in": "r²SCAN", "starting_structure": "a calculated one from the Alexandria database", "slab": {"atoms": 24, "thickness_A": 17.5, "surface_cell": {"a": 5.1, "b": 5.1, "gamma": 118.3}}}, "values": {"mean_surface_energy_J_per_m2": 2.63, "work_function_eV": [4.48, 4.17], "mean_tensile_surface_stress_averaged_over_directions_N_per_m": 1.5, "outer_atoms_move_out_from_slab_middle_A": [{"Ta": -0.13}, {"Ta": -0.5}]}, "ground_state": {"method": "r²SCAN", "program": "dft", "energy_above_hull_meV_per_atom": 59, "magnetic_order": "none"}, "notes_on_the_results": {"notes": ["Another cut of this face gives 2.63 J/m².", "The remaining notes are on the crystal's structure and ground state.", "Another structure of this formula, one from OQMD in space group Pnma, lies 53 meV per atom below the crystal."]}, "run_times": {"this_property": ["The learned potential PET-OMat, first guess at the structure, which DFT may not use (6 atoms): 9 s on 4 vCPUs (Intel Xeon).", "The learned potential PET-OMat, screening and relaxations of candidate slabs, 3 runs (at most 112 atoms): from 38 s (1 face) to 2.2 min (13 faces) on 16 vCPUs, summing to 3.6 min.", "r²SCAN relaxation in a fixed cell, 4 runs (cell with vacuum): from 33 s (24 atoms, 64 k-points, 5 steps) to 49 s (24 atoms, 64 k-points, 6 steps) on 16 vCPUs, summing to 2.8 min.", "r²SCAN single point, 5 runs: from 30 s (6 atoms, 2,233 k-points) to 45 s (24 atoms, 121 k-points, cell with vacuum) on 16 vCPUs (AMD EPYC), summing to 3.1 min.", "r²SCAN single point, 2 runs (6 atoms): 33 s (1,815 k-points) and 36 s (2,057 k-points) on 4 vCPUs (AMD EPYC).", "Together these used 2.6 vCPU-hours.", "These runs were for 4 cuts of its faces together."]}}